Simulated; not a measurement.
{"formula": "ZnIn8Sn2", "space_group": "C2/m", "property": "Bader charges", "method": {"name": "r²SCAN, with Bader's analysis of the density", "program": "our DFT code", "known_error": "In our tests on over 100 crystals, our DFT code's and VASP's mean charges of an element differed by 0.01 e in the median, and by about 0.3 e at most, in perchlorates, where our DFT code's match a calculation with all the electrons."}, "notes": ["A Bader charge is not an oxidation state: in a salt it's usually smaller, and in an alloy it also counts how the atoms share the space.", "Our own script averages the atoms' charges, and gives any maximum of the density on a bond between two like atoms of a non-metal or metalloid to those atoms.", "Electrons between the atoms, as in an electride, count as an atom's unless the density has a maximum there.", "The values leave out spin–orbit coupling.", "The remaining notes are on the crystal's structure and ground state.", "r²SCAN puts grey tin, the reference for Sn, about 0.1 eV per atom too far below white tin, the metal (against the real difference in Mehl et al., arXiv:2010.07168). So a metal's formation energy can be about 0.1 eV too high for each Sn atom, as our fit to measured intermetallics also finds, with a wide scatter. That changes its energy above the hull only where elemental Sn is a competing phase."], "caution": "The crystal's structure or ground state is in some doubt; see the notes after the results.", "values": {"mean_charges_e": {"Zn": -0.08, "In": 0.05, "Sn": -0.17}, "mean_basin_volumes_Å3": {"Zn": 19.6, "In": 25.8, "Sn": 28.6}}, "structure": {"cell": {"a": 15.879, "b": 5.376, "c": 6.88, "beta": 105.33}, "sites": [["Zn", "2a", 0, 0, 0], ["In", "4i", 0.0851, 0, 0.4161], ["In", "4i", 0.1609, 0, 0.8877], ["In", "4i", 0.2759, 0, 0.3437], ["In", "4i", 0.4622, 0, 0.2598], ["Sn", "4i", 0.3489, 0, 0.8097]], "relaxed_in": "r²SCAN", "starting_structure": "a calculated one from the Alexandria database"}, "ground_state": {"method": "r²SCAN", "program": "our DFT code", "energy_above_hull_meV_per_atom": 85, "magnetic_order": "none"}, "notes_on_the_results": {"notes": ["The remaining notes are on the crystal's structure and ground state.", "Started from a learned potential's guess instead, DFT relaxes the crystal into another form, with space group C2/m and 26.29 Å³ per atom, which is 31 meV per atom lower, and which the energy above the hull doesn't count."]}, "run_times": {"this_property": ["Our DFT code, r²SCAN single point with Bader charges (11 atoms, 360 k-points): 22 s on 16 vCPUs (AMD EPYC)."]}}